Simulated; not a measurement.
{"step": "H2O* → OH* + H*", "covered_by": "F*, 12 in the cell, or 10.8 a nm²", "face": "Mo(321)", "about": "Part of a network of reactions for the thermal atomic layer deposition of Mo on itself. The slab was cut from the crystal at rev-vdW-DF2's lattice (a = 3.149 Å), and is 8.2 Å thick, with its lowest 45% of atoms held. It has narrow (110) terraces, between close-packed steps. In rev-vdW-DF2's tests of this slab with Cl, CO and an adatom, a finer k-mesh than the energies' moved an energy of adsorption by up to 0.02 eV (0.9%), a wider cell (where the site was the same) by 0.010 eV (0.5%), and more held layers by 0.007 eV (0.4%), where the percentages are of those energies' mean size.", "method": "Plane-wave PAW DFT in our DFT code. rev-vdW-DF2 made the structures and vibrations, from starts that learned potentials proposed, and r²SCAN+rVV10, optB88-vdW and RPBE are single points on those structures. optB88-vdW is close kin to rev-vdW-DF2, so their agreement shows little. RPBE has no dispersion, so it binds large fragments too weakly, to the slab and to each other. A star marks what is adsorbed. Energies are electronic, with no zero-point energy unless they say so. PET-MAD ran with D3 dispersion. The slab is Mo66, with its lowest 30 atoms held, in a cell of 1.11 nm² by 25 Å, with a dipole correction. Its k-mesh is 2×2 shifted for structures and 3×3 for energies, which are extrapolated from a Gaussian smearing of 0.2 eV. Each energy had a search for lower electronic states. rev-vdW-DF2's also tested for a magnet, and the other methods have spin only where it found one. In a bond or a structure the slab's atoms are marked (s) and the layer's (l), and z is from the slab's highest atom under the layer alone. Atoms count as bonded within 1.22 times the sum of their covalent radii plus 0.1 Å, and hollows of different stacking aren't told apart. Wavenumbers are with the slab held still, so by the reduced mass the stretch of a bond to one of its atoms is too low, by up to about half where that atom is much the lighter. The layer is held still too, so the stretch of a heavy atom's bond to one of its light atoms can be several times too low. The layer's copies are spectators, and whatever the equation names is added to them. Every structure has that same count, which stay whole on the slab but are arranged anew, and its energy is taken against the layer alone, as its own search arranged it, which needn't be the lowest way. What is added can squeeze the spectators into the rest of a small cell, which can cost more than on a wide face at this coverage. Only a metal atom that is added, bare or in a complex, may bond to spectators, and not if one of its ligands is their like. Any other bond to one counts as another species, and so as another step. Whether such a layer would form, or last at a process's temperature, isn't tested here. Each reactant and product is at its lowest found, in a cell of its own with the whole layer.", "the_layer_alone_in_rev-vdW-DF2": {"copies_by_their_bonds": {"F to 2 Mo": 6, "F to 3 Mo": 6}}, "search": "The learned potential PET-MAD began 18 scans and 40 guesses with the bonds half made, tried tops in 64 further arrangements of the spectators, and refined the lowest. DFT tried 3 of its lowest paths, and a lower one may exist. Moves between sites, of the spectators too, are taken to be faster than the step.", "known_errors": ["Against 15 barriers of small molecules on Ru, Rh, Ir and NiAl, derived from measurements (three are those of functionals that match molecular beams, one of them RPBE), the mean absolute error was 0.41 eV (46% of the mean size) in rev-vdW-DF2, 0.50 (55%) in r²SCAN+rVV10, 0.35 (39%) in optB88-vdW and 0.16 (18%) in RPBE. On average rev-vdW-DF2 put the 7 from the gas 0.56 eV (77%) too low, the 5 splittings on the surface 0.29 eV (31%) too low and the 3 recombinations 0.28 eV (22%) too high. In rev-vdW-DF2, 29 differences between them of over 0.2 eV (0.87 on average) were 58% off, and 86% had the right sign. So rev-vdW-DF2 missed our pass mark (0.2 eV and 25%, with differences under 50% off and 85% right in sign). RPBE met it. Trends between faces are barely tested. No measured case had a halogen, a precursor or a large ligand, or was on Mo or a silicide.", "That check is of clean faces. Among spectators only two values were checked, water's binding among O on Ru and CO's barrier to burning among O on Rh (with 0.44 of a layer, against the measured 0.5), and the mean absolute error was 0.18 eV (20% of the mean size) in rev-vdW-DF2, 0.33 (37%) in r²SCAN+rVV10, 0.18 (21%) in optB88-vdW and 0.27 (30%) in RPBE. These are too few for a pass.", "A lower arrangement may exist. A fragment that is no step's reactant has seldom had such a start.", "Of 161 random states and tops on covered faces, a search twice as long from another seed found one lower by over 0.1 eV for 29 (18%), by 1.12 eV at most, and only a higher one for 25. It found one for 1 of the 2 that had none.", "In 14 random cases with no spin in the narrower cells, VASP's r²SCAN+rVV10 gave the saddles' heights over their two ends within 0.008 eV of this program's on average (1.0% of their mean size), and 0.04 eV at worst."], "outcome": "The top is a saddle that was converged on DFT's forces, with a negative curvature along its mode. DFT relaxations from its two sides gave the structures before and after it. Those could stop at 0.05 eV/Å, so either may be a shelf and no true minimum.", "top_above_the_reactants_eV": {"covered": {"rev-vdW-DF2": 0.74, "r²SCAN+rVV10": 0.84, "optB88-vdW": 0.85, "RPBE": 0.92, "range": "0.18 eV, 21% of their mean size (0.11 eV without RPBE)"}, "clean": {"rev-vdW-DF2": 0.36, "r²SCAN+rVV10": 0.39, "optB88-vdW": 0.38, "RPBE": 0.54}}, "top_above_the_free_molecule_eV": {"covered": {"rev-vdW-DF2": 0.31, "r²SCAN+rVV10": 0.24, "optB88-vdW": 0.36, "RPBE": 0.95, "range": "0.71 eV, 153% of their mean size (0.12 eV without RPBE)", "signs": "agree"}, "clean": {"rev-vdW-DF2": -0.49, "r²SCAN+rVV10": -0.58, "optB88-vdW": -0.47, "RPBE": 0.07}}, "top_above_the_products_eV": {"covered": {"rev-vdW-DF2": 1.58, "r²SCAN+rVV10": 1.75, "optB88-vdW": 1.61, "RPBE": 1.4, "range": "0.35 eV, 22% of their mean size (0.17 eV without RPBE)"}, "clean": {"rev-vdW-DF2": 2.08, "r²SCAN+rVV10": 2.3, "optB88-vdW": 2.15, "RPBE": 2.2}}, "reaction_energy_eV": {"covered": {"rev-vdW-DF2": -0.84, "r²SCAN+rVV10": -0.92, "optB88-vdW": -0.76, "RPBE": -0.48, "range": "0.44 eV, 59% of their mean size (0.16 eV without RPBE)", "signs": "agree"}, "clean": {"rev-vdW-DF2": -1.72, "r²SCAN+rVV10": -1.91, "optB88-vdW": -1.76, "RPBE": -1.67}}, "rise_of_the_top_from_the_clean_face_eV": {"rev-vdW-DF2": 0.8, "r²SCAN+rVV10": 0.83, "optB88-vdW": 0.83, "RPBE": 0.88, "range": "0.08 eV, 10% of their mean size (0.03 eV without RPBE)", "signs": "agree"}, "rates": {"about": "By transition-state theory, at kT/h over the highest in free energy of the top and the two sides, with no tunnelling, diffusion or count of equivalent paths. Where two fragments meet, a constant is per site, and is to be multiplied by both coverages. The adsorbate's atoms vibrate harmonically on a rigid slab, with imaginary modes and those under 50 cm⁻¹ raised to that, which understates the entropy of what is loosely bound. They leave out the layer's own vibrations and the entropy of its arrangements.", "°C": [200, 300, 400], "forward": {"rev-vdW-DF2_zero_point_change_to_the_top_eV": -0.18, "rev-vdW-DF2_prefactor_over_the_top_at_300_°C_per_s": "8.0e+11", "log10_rate_constant_per_s": {"rev-vdW-DF2": [5.9, 6.9, 7.7], "r²SCAN+rVV10": [4.9, 6.1, 7.0], "optB88-vdW": [4.7, 6.0, 6.9], "RPBE": [4.0, 5.4, 6.4], "range": [1.9, 1.5, 1.3], "range_without_RPBE": [1.2, 0.9, 0.8]}}, "backward": {"rev-vdW-DF2_zero_point_change_to_the_top_eV": -0.09, "rev-vdW-DF2_prefactor_over_the_top_at_300_°C_per_s": "2.5e+13", "log10_rate_constant_per_s": {"rev-vdW-DF2": [-2.6, 0.3, 2.3], "r²SCAN+rVV10": [-4.4, -1.2, 1.1], "optB88-vdW": [-2.9, 0.0, 2.1], "RPBE": [-0.7, 1.9, 3.7], "range": [3.7, 3.1, 2.6], "range_without_RPBE": [1.8, 1.5, 1.2]}}, "from_the_gas": {"about": "Of an ideal gas that is trapped at every collision, and then either leaves or takes this step, on 15 sites a nm². It assumes a free way to where the path begins, which may be a ready hole in the layer, so the real chance may be orders of magnitude lower.", "collisions_per_site_and_s_at_10_Pa": [19000.0, 17000.0, 16000.0], "log10_chance_per_collision_if_the_way_in_is_free": {"rev-vdW-DF2": [-5.4, -4.9, -4.6], "r²SCAN+rVV10": [-4.7, -4.4, -4.1], "optB88-vdW": [-5.9, -5.4, -5.0], "RPBE": [-12.2, -10.6, -9.4], "range": [7.5, 6.2, 5.3], "range_without_RPBE": [1.2, 1.0, 0.9]}}}, "in_rev-vdW-DF2": {"apart": {"H2O*": "no bond to the slab", "H*": "H to 3 Mo", "OH*": "O to 3 Mo"}, "along_the_path": {"before": {"eV_against_the_top_on_the_structures_mesh": -0.48, "parting_O1–H3_Å": 1.0, "bonded": "O to 2 Mo"}, "top": {"eV_against_the_top_on_the_structures_mesh": 0.0, "parting_O1–H3_Å": 1.22, "bonded": "O to 2 Mo"}, "after": {"eV_against_the_top_on_the_structures_mesh": -1.47, "parting_O1–H3_Å": 2.51, "bonded": "O to 3 Mo; H to 2 Mo"}}, "at_the_top": {"bonds_to_the_slab_Å": {"O1–Mo(s)": [2.21, 2.29]}, "own_bonds_Å": {"O1–H2": 0.98, "O1–H3": 1.22}, "bader_charge_e": -0.31, "bader_charges_e": {"O1": -1.12, "H2": 0.6, "H3": 0.21}, "work_function_eV": {"the_layer_alone": 5.55, "with_it": 5.54}, "wavenumbers_cm-1": "1270i 178 273 386 506 669 714 1193 3490", "to_the_nearest_spectators_Å": ["O1–F(l) 2.62", "H3–F(l) 2.66", "O1–F(l) 2.88"], "structure_Å": "O1 0.00 0.00 0.65; H2 0.11 0.06 1.63; H3 -0.06 -1.09 0.12; Mo(s) 1.73 -0.09 -0.84; Mo(s) -0.18 1.79 -0.64; F(l) -0.07 2.53 1.31; F(l) -2.04 -2.17 1.52; F(l) 2.64 -1.13 0.83"}}, "notes": ["H2O* is bound differently on the clean face (O to 1 Mo), so the two faces' values are of unlike states."], "run_times": ["a search for a fragment's layers with the learned potential PET-MAD (92 atoms): 2,393 s on 16 vCPUs (AMD EPYC).", "anneals by molecular dynamics, and relaxations with a learned potential, and not DFT (78 atoms): 131 s on one shared H100.", "relaxations with a learned potential, and not DFT (78 atoms): 2 s on one shared H100.", "rev-vdW-DF2 relaxation of a slab in our DFT code, 5 runs (78 atoms): 88 to 220 s each on 16 vCPUs (AMD EPYC).", "rev-vdW-DF2 single point on a slab in our DFT code, with a search for lower electronic states, 3 runs (78 to 81 atoms): 23 to 538 s each on 16 vCPUs (AMD EPYC).", "a search for a fragment's poses with the learned potential PET-MAD (69 atoms): 110 s on 16 vCPUs (AMD EPYC).", "a search for a step's saddles with the learned potential PET-MAD, 2 runs (69 to 81 atoms): 684 to 952 s each on 16 vCPUs (AMD EPYC).", "a search for a fragment's poses among spectators with the learned potential PET-MAD (81 atoms): 261 s on 16 vCPUs (AMD EPYC).", "rev-vdW-DF2 search for a saddle and its ends in our DFT code, with the learned potential PET-MAD choosing the steps (81 atoms): 1,323 s on 16 vCPUs (Intel Xeon).", "r²SCAN+rVV10 single point on a slab in our DFT code, with a search for lower electronic states, 2 runs (78 to 81 atoms): 198 to 222 s each on 16 vCPUs (AMD EPYC).", "optB88-vdW single point on a slab in our DFT code, with a search for lower electronic states, 2 runs (78 to 81 atoms): 58 to 85 s each on 16 vCPUs (AMD EPYC).", "RPBE single point on a slab in our DFT code, with a search for lower electronic states, 2 runs (78 to 81 atoms): 56 to 61 s each on 16 vCPUs (AMD EPYC).", "rev-vdW-DF2 force constants of an adsorbate by finite differences in our DFT code (81 atoms): 266 s on 16 vCPUs (AMD EPYC)."]}